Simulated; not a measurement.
{"formula": "C4H14N2O10Te2V2", "space_group": "P-1", "property": "refractive index and optical absorption", "method": {"name": "r²SCAN+U+rVV10 by independent particles, moved to HSE06's gap, without excitons, local fields, phonons or spin–orbit coupling", "program": "dft", "known_error": "In our tests on 54 crystals with direct gaps over 1.2 eV, it missed the refractive index measured below the gap by 3% on average, while Abbe numbers were about a quarter too high, and absorption near the edge was often only half the measured."}, "notes": ["Local fields would lower the index and the absorption most for light polarised perpendicular to its chains. If p, d or f levels of Te form a band edge, spin–orbit coupling mixes them, which can brighten a weak or forbidden transition, though not one that parity forbids, and can shrink the spread between polarisations.", "The onsets share the error of HSE06's gap. In our tests on 35 oxides of early transition metals to which it gave over 4 eV, HSE06's gap was always wider than the measured one, mostly an edge of absorption, by 1.0 eV on average.", "Coordinates of k are in the reciprocal axes of the conventional cell.", "The remaining notes are on the crystal's structure and ground state.", "In our tests on oxides, the gap in r²SCAN with a U missed measured ones by 0.5 eV on average, and was about as often too wide as too narrow."], "values": {"refractive_index_at_long_wavelengths": 1.93, "electronic_permittivity": 3.71, "refractive_index_at_589_nm": 1.98, "refractive_index_at_589_nm_by_polarisation": {"at 44° from c": 1.88, "at 12° from a": 1.99, "at 46° from b": 2.07}, "birefringence_at_long_wavelengths": 0.171, "birefringence_at_589_nm": 0.197, "abbe_number": 23, "onset_of_direct_absorption_at_1_per_μm_eV": 4.24, "onset_above_band_gap_eV": 0.06, "onset_of_direct_absorption_at_10_per_μm_eV": 4.29, "direct_absorption_at_589_nm_per_μm": 0, "efficiency_of_an_ideal_solar_cell_0.5_μm_thick_by_direct_absorption_percent": 0.0}, "structure": {"cell": {"a": 5.602, "b": 6.364, "c": 9.428, "alpha": 84.09, "beta": 84.74, "gamma": 80.18}, "sites": [["N", "2i", 0.2008, 0.1706, 0.1644], ["H", "2i", 0.1192, 0.1401, 0.0764], ["H", "2i", 0.0819, 0.286, 0.2183], ["H", "2i", 0.2311, 0.0328, 0.2316], ["H", "2i", 0.2372, 0.4906, 0.9735], ["H", "2i", 0.3305, 0.5858, 0.1255], ["H", "2i", 0.4601, 0.7614, 0.7945], ["H", "2i", 0.4691, 0.8628, 0.9601], ["V", "2i", 0.1738, 0.2556, 0.7139], ["C", "2i", 0.3861, 0.4736, 0.0435], ["C", "2i", 0.4323, 0.2479, 0.114], ["O", "2i", 0.0319, 0.8283, 0.3905], ["O", "2i", 0.1218, 0.1526, 0.877], ["O", "2i", 0.1414, 0.5246, 0.7102], ["O", "2i", 0.3433, 0.4543, 0.4263], ["O", "2i", 0.4845, 0.1515, 0.6556], ["Te", "2i", 0.3226, 0.7194, 0.5063]], "relaxed_in": "r²SCAN+U+rVV10 (U = 1 eV on V)", "starting_structure": "a measured one from the Crystallography Open Database"}, "ground_state": {"method": "r²SCAN+U+rVV10", "program": "dft", "energy_above_hull_meV_per_atom": 170, "magnetic_order": "none"}, "notes_on_the_results": {"notes": ["Every transition is moved up by 0.93 eV, which makes the least direct gap 4.24 eV, as in HSE06. The band gap in HSE06 is 4.18 eV, and without phonons nothing is absorbed between the two.", "The transition across r²SCAN+U+rVV10's least direct gap, at a point near k = (0.36, −0.03, 0.06), is weak: its Kane energy 2|p|²/m is 0.52 eV, as a mean over polarisations. The first transition at that point whose mean Kane energy is 1 eV or more lies 2.53 eV higher. But absorption is strong just above that gap, so the transition across the least direct gap doesn't describe the edge.", "Some polarisation reaches 1 per μm at 4.24 eV, and at 4.47 eV all of them do, a spread of 0.22 eV. The first polarisation lies at 22° from a and the last at 44° from b, 89° apart.", "Up to 11 eV, the mean ε₂, smoothed, has peaks of 1.8 at 4.6 eV, 4.0 at 7.2 eV and 4.0 at 8.0 eV."]}, "run_times": {"this_property": ["HSE06 single point with band energies (34 atoms, 18 k-points, bands at 9 k-points): 38 s on 16 vCPUs (AMD EPYC).", "r²SCAN+U+rVV10 single point with independent-particle optics, 2 runs (34 atoms, 120 k-points): 39 s (1 k-point for the optics, 58 empty bands) and 18 min (91 empty bands) on 16 vCPUs (AMD EPYC).", "Together these used 5.1 vCPU-hours."]}}